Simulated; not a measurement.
{"formula": "Ni6ZnAl8", "space_group": "R-3", "property": "optical response and colour of a metal", "method": {"name": "r²SCAN", "program": "dft", "known_error": "In our tests on 21 metals, its reflectance near 633 nm missed the measured one by 4 percentage points in the median, but by 19 to 28 in copper, TiN and AuAl₂, and in an earlier test by 38 in VN."}, "notes": ["The spectrum is that of independent particles, without local fields or spin–orbit coupling. The free electrons' damping isn't calculated, but taken as 0.1 eV. The transitions between bands are smeared by 0.1 eV, and their lifetimes, which would smooth peaks and dips, are left out.", "A reflectance is a flat surface's at normal incidence, and the colour is that of its mirror reflection in daylight. They and ε are means over polarisations. The film is free-standing and has that mean ε, and the sunlight is AM1.5G. The sphere is far smaller than the wavelength, and a value for a range is a mean over photon energy. The dip is the lowest clear local minimum from 390 to 750 nm, and its place is only rough.", "The lowest plasmon is taken as the first energy at which ε₁ rises through zero with an ε₂ under 2, or under 5 if that zero is sharp. The strongest peak of energy loss can lie far higher. Over 8 eV ε₁ often grazes zero, so the plasmon can be many eV wide, and another zero could have counted. Its energy hasn't been tested against measurement."], "structure": {"cell": {"a": 6.931, "c": 14.621}, "sites": [["Ni", "18f", 0.0003, 0.3353, 0.9507], ["Zn", "3a", 0, 0, 0], ["Al", "6c", 0, 0, 0.3331], ["Al", "18f", 0.001, 0.3319, 0.1168]], "relaxed_in": "r²SCAN", "starting_structure": "a calculated one from the Alexandria database"}, "values": {"unscreened_plasma_energy_of_free_electrons_eV": 5.09, "least_unscreened_plasma_energy_over_polarisations_eV": 4.37, "polarisation_of_plasmon_and_onset": "across c", "lowest_plasmon_eV": 17.11, "interband_onset_eV": null, "reflectance_percent": {"450 nm": 37, "550 nm": 47, "633 nm": 47, "650 nm": 48}, "permittivity_at_633_nm": {"ε1": 1.3, "ε2": 14}, "dip_in_reflectance": {"wavelength_nm": 430, "reflectance_percent": 36}, "interband_ε2": {"0.5 eV": 32, "0.75 eV": 21, "1 eV": 11, "1.25 eV": 16, "1.5 eV": 15, "2 eV": 13, "3 eV": 10, "5 eV": 9.8}, "colour_CIELAB": {"L*": 74, "a*": -3, "b*": 9, "C*": 10}, "sunlight_absorbed_by_an_opaque_piece_percent": 44, "daylight_through_a_10_nm_film_percent": 32, "width_of_hyperbolic_range_eV": 0.0, "absorption_of_a_small_sphere_in_water_um2_per_um3": {"400 to 700 nm": 18, "700 to 1350 nm": 8.1}, "mean_interband_ε2_from_800_to_2500_nm": 18}, "ground_state": {"method": "r²SCAN", "program": "dft", "energy_above_hull_meV_per_atom": 33, "magnetic_order": "none"}, "notes_on_the_results": {"notes": ["The free electrons' plasma energy is 5.09 eV (5.4 across c and 4.4 along c). The plasmon is given for light polarised across c, where the crystal conducts best. That polarisation's ε₁ first rises through zero at 2.52 eV, but with an ε₂ of 9.7 that is too damped to count as a plasmon. The lowest zero that is sharp, or has little loss, is the plasmon at 17.11 eV.", "Up to 8 eV, the mean ε₂ of the transitions between bands has local peaks of 17 at 1.4 eV and 15 at 3.6 eV. For light polarised across c, the ε₂ of the transitions between bands is already over 1 at 0.3 eV, the lowest energy that is looked at, so no onset is given. A clear window, in which it stays under 1 just above the plasmon, is looked for only where the plasmon lies under 5 eV.", "At 633 nm, by axis, ε is −1.4 + 12i across c and 6.7 + 16i along c. Depending on the polarisation, it reflects 48% across c and 45% along c, a contrast of 3 points.", "Between 0.5 and 5 eV, a small sphere of it in water absorbs with its most prominent peak at 2.68 eV, where its cross-section for each volume is 23 μm² per μm³ and ε is 1.3 + 8.8i for the polarisation that absorbs most. By 5 eV that cross-section has risen further, to 54. The sphere's plasmon needs ε₁ near −3.5 and a small ε₂.", "From 1.15 eV to 2.51 eV, ε₁ is negative for one polarisation and positive for another, and that is the widest of several such stretches. But to count as hyperbolic it has to be larger in size than ε₂ in both, and no such range is 0.05 eV wide. Within that stretch it comes nearest at 1.70 eV, where ε is −4.4 + 14i across c and 4.5 + 14i along c."]}, "run_times": {"this_property": ["r²SCAN single point with independent-particle optics (15 atoms, 7×7×7 k-mesh, 168 bands, k·p interpolation between the k-points): 52 s on 16 vCPUs (AMD EPYC)."]}}